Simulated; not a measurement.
{"formula": "WMoTe2Se2", "space_group": "P3m1", "property": "refractive index and optical absorption", "method": {"name": "r²SCAN with spin–orbit coupling, by independent particles, with the shift that would give HSE06's gap without the coupling, and without excitons, local fields or phonons", "program": "dft", "known_error": "In our tests it missed 15 measured gaps of compounds of Tl, Pb or Bi by 0.4 eV on average, mostly too low, and eight refractive indices were 4% too high."}, "notes": ["Each transition is smeared by 0.1 eV, which limits how well an onset is placed.", "The remaining notes are on the crystal's structure and ground state.", "The ground state's two gaps alone don't show whether spin–orbit coupling has inverted the bands.", "With spin–orbit coupling a gap in r²SCAN+rVV10 is usually too narrow, unless the bands are inverted, so it needn't be nearer the real one than the gap without."], "caution": "The crystal's structure or ground state is in some doubt; see the notes after the results.", "values": {"refractive_index_at_long_wavelengths": 3.79, "electronic_permittivity": 14.4, "refractive_index_at_589_nm": 4.3, "refractive_index_at_589_nm_by_polarisation": {"across c": 4.61, "along c": 3.66}, "birefringence_at_long_wavelengths": 0.804, "birefringence_at_589_nm": 0.945, "abbe_number": null, "onset_of_direct_absorption_at_1_per_μm_eV": 1.27, "onset_above_band_gap_eV": 0.86, "onset_of_direct_absorption_at_10_per_μm_eV": 1.67, "direct_absorption_at_589_nm_per_μm": 25, "efficiency_of_an_ideal_solar_cell_0.5_μm_thick_by_direct_absorption_percent": 5.6}, "structure": {"cell": {"a": 3.415, "c": 27.367}, "sites": [["W", "1a", 0, 0, 0], ["W", "1a", 0, 0, 0.4855], ["Mo", "1b", "1/3", "2/3", 0.2361], ["Mo", "1b", "1/3", "2/3", 0.7497], ["Te", "1a", 0, 0, 0.6823], ["Te", "1a", 0, 0, 0.817], ["Te", "1b", "1/3", "2/3", 0.4179], ["Te", "1b", "1/3", "2/3", 0.5531], ["Se", "1a", 0, 0, 0.1769], ["Se", "1a", 0, 0, 0.2954], ["Se", "1b", "1/3", "2/3", 0.0594], ["Se", "1b", "1/3", "2/3", 0.9406]], "relaxed_in": "r²SCAN+rVV10", "starting_structure": "a calculated one from the Alexandria database"}, "ground_state": {"method": "r²SCAN+rVV10", "program": "dft", "energy_above_hull_meV_per_atom": 53, "magnetic_order": "none"}, "notes_on_the_results": {"notes": ["Every transition is moved up by 0.25 eV, which without the coupling would make the least direct gap 0.64 eV, as in HSE06. The coupling narrows r²SCAN's least direct gap by 0.22 eV, to 0.17 eV, which the shift makes 0.42 eV. It narrows r²SCAN's band gap by 0.22 eV, and the same change turns the 0.64 eV in HSE06 into 0.42 eV.", "Direct absorption that is under 1 per μm, but can still matter in a thick piece, begins at the least direct gap of 0.42 eV.", "Some polarisation reaches 1 per μm at 1.26 eV, and at 1.48 eV all of them do, a spread of 0.22 eV. By axis, it is first reached at 1.26 eV across c and 1.48 eV along c.", "Up to 7 eV, the mean ε₂, smoothed by 0.1 eV, has peaks of 15 at 2.9 eV and 15 at 4.9 eV.", "Light of 589 nm lies above the direct gap, so the index there is the real part of a complex one, which we haven't tested and which can change fast with the wavelength. The mean index doesn't rise from 656 nm to 486, where it is 4.46 and 4.38, so it has no Abbe number.", "Sunlight (AM1.5G) offers 66.8 mA/cm² above the band gap of 0.42 eV, of which a film 500 nm thick on a mirror, with no reflection at its front, absorbs 39.0. With only the radiative loss of a perfect absorber with that gap, a film's efficiency would be 5.6%. That is as uncertain as the absorption near the edge.", "Without the coupling, by the same functional and shift, absorption would reach 1 per μm at 1.46 eV, which is 0.82 eV above its band gap of 0.64 eV; the spread between polarisations would be 0.24 eV; at 589 nm the absorption would be 24 per μm and the index 4.34; a film's efficiency would be 10.6%.", "Local fields would lower the index and the absorption most for light polarised perpendicular to its layers. In our tests on four layered semiconductors, that index less the one within the layers was 0.2 to 0.6 too high, so a large birefringence may be half the real one, and a small one many times too small or of the wrong sign. The shift exceeds the unshifted direct gap with the coupling, so the strength of the absorption near the edge is uncertain. The coupling could be strong enough here to have inverted the bands, which this crystal's symmetry wouldn't show. If it has, this isn't an ordinary insulator's spectrum.", "The onsets share the error of HSE06's gap. In our tests on 27 semiconductors to which it gave under 1 eV, HSE06 missed the measured gap by 0.2 eV on average.", "The remaining notes are on the crystal's structure and ground state.", "Another structure of this formula, one from the Materials Project in space group P-3m1, lies 19 meV per atom below the crystal.", "In r²SCAN+rVV10, a gap as narrow as this crystal's is often half the real one, or less."]}, "run_times": {"this_property": ["r²SCAN single point, 2 runs (12 atoms): 8 s (49 k-points) and 33 s (144 k-points) on 4 vCPUs.", "r²SCAN single point with band energies (12 atoms, 144 k-points, bands at 65 k-points): 12 s on 16 vCPUs (AMD EPYC).", "r²SCAN single point with band energies (12 atoms, 144 k-points, bands at 23 k-points): 23 s on 4 vCPUs (AMD EPYC).", "HSE06 single point with band energies (12 atoms, 64 k-points, bands at 5 k-points): 68 s on 16 vCPUs (AMD EPYC).", "HSE06 single point (12 atoms, 64 k-points): 73 s on 16 vCPUs (Intel Xeon).", "r²SCAN+SOC single point with band energies (12 atoms, 64 k-points, with a search for the band edges over many further k-points): 15 s on 16 vCPUs (AMD EPYC).", "r²SCAN+SOC ground state and band symmetries (12 atoms, 128 k-points): 85 s on 16 vCPUs (AMD EPYC).", "r²SCAN+SOC single point with independent-particle optics (12 atoms, 144 k-points, 3,888-point k-mesh for the optics, 328 bands): 12 min on 16 vCPUs (AMD EPYC).", "r²SCAN single point with independent-particle optics (12 atoms, 144 k-points, 3,888-point k-mesh for the optics, 164 bands): 2.0 min on 16 vCPUs (AMD EPYC).", "r²SCAN single point with independent-particle optics (12 atoms, 144 k-points, 164 bands, k·p interpolation between the k-points): 97 s on 4 vCPUs (AMD EPYC).", "Together these used 5.1 vCPU-hours."]}}